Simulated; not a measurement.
{"formula": "Ca2Pd4ZnGe3", "space_group": "P-4m2", "property": "relaxed structure and formation energy", "method": {"name": "r²SCAN", "program": "dft", "known_error": "On alloys and other crystals with few anions or none in our tests, it missed measured formation enthalpies by 0.05 eV per atom and volumes by 1.5% on average. Its competing phases and elements may have used any of our builds. Put on one zero, their energies agreed within 0.13 meV per atom in nine of ten, but about one magnetic run in fifty ended in another state."}, "notes": ["A learned potential took the relaxation's first steps, and DFT finished it. No distortion of lower symmetry was looked for, except any that an order of spins or orbitals brings, so the crystal may be unstable against one.", "The hull is built from a list of measured and predicted phases of these elements, in the same method. Most of those were relaxed by a learned potential and then loosely by DFT, which in a few left the potential's cell as it was.", "In our tests the cohesive energies of 22 transition metals missed by 0.4 eV per atom on average, and a compound carries its elements' errors in proportion.", "The states at the Fermi level are averaged over about 0.1 eV.", "A label such as Pd1 counts that element's sites, in the structure's order.", "Our list of phases has no other structure of this formula, so none was compared."], "values": {"formation_energy_eV_per_atom": -0.704, "energy_above_hull_meV_per_atom": 39, "cohesive_energy_eV_per_atom": 4.07, "band_gap_eV": 0.0, "states_at_fermi_level_per_eV_per_atom": 0.47, "unenhanced_sommerfeld_coefficient_mJ_per_K2_per_mol_of_atoms": 1.11, "density_g_per_cm3": 7.02, "volume_Å3_per_atom": 18.67, "magnetic_order": "none", "dimensions_of_bonding": 3, "is_polar": false, "nearest_neighbours_Å": {"Pd–Ge": 2.44, "Pd–Zn": 2.52, "Ca–Pd": 3.26}, "neighbours": {"Ca": "8 Pd (4 at 3.26 and 4 at 3.33 Å), 6 Ge (4 at 3.27 and 2 at 3.32 Å) and 2 Zn at 3.32 Å [1 more Ge at 3.86 Å]", "Pd1 and Pd2": "4 Ge at 2.51 Å, 4 Pd at 3.03 Å and 4 Ca at 3.33 Å", "Pd3": "3 Ge (1 at 2.44 and 2 at 2.52 Å), 2 Zn at 2.52 Å and 4 Ca at 3.26 Å", "Zn": "4 Pd at 2.52 Å, 4 Ge at 3.03 Å and 4 Ca at 3.32 Å [distorted cuboctahedron]", "Ge1": "4 Pd at 2.52 Å, 4 Zn at 3.03 Å and 4 Ca at 3.32 Å [distorted cuboctahedron]", "Ge2": "5 Pd (1 at 2.44 and 4 at 2.51 Å) and 4 Ca at 3.27 Å [1 more Ca at 3.86 Å]"}, "lowest_mixture_of_other_formulas": [{"formula": "Ca5Pd6Ge6", "space_group": "Im-3m", "share_of_atoms": 0.425, "formation_energy_eV_per_atom": -0.825, "structure_is_from": "the Materials Project"}, {"formula": "CaPd2Ge2", "space_group": "I4/mmm", "share_of_atoms": 0.375, "formation_energy_eV_per_atom": -0.729, "structure_is_from": "the Materials Project"}, {"formula": "PdZn", "space_group": "P4/mmm", "share_of_atoms": 0.2, "formation_energy_eV_per_atom": -0.596, "structure_is_from": "the Materials Project"}], "energy_above_that_mixture_meV_per_atom": 39}, "structure": {"cell": {"a": 4.281, "c": 10.185}, "sites": [["Ca", "2g", 0, 0.5, 0.2508], ["Pd", "1a", 0, 0, 0], ["Pd", "1b", 0.5, 0.5, 0], ["Pd", "2g", 0, 0.5, 0.6315], ["Zn", "1c", 0.5, 0.5, 0.5], ["Ge", "1d", 0, 0, 0.5], ["Ge", "2g", 0, 0.5, 0.8715]], "relaxed_in": "r²SCAN", "before_relaxation": {"source": "a calculated one from the Alexandria database", "space_group": "P-4m2", "cell": {"a": 4.244, "c": 10.6}, "sites": [["Ca", "2g", 0, 0.5, 0.2506], ["Pd", "1a", 0, 0, 0], ["Pd", "1b", 0.5, 0.5, 0], ["Pd", "2g", 0, 0.5, 0.6362], ["Zn", "1c", 0.5, 0.5, 0.5], ["Ge", "1d", 0, 0, 0.5], ["Ge", "2g", 0, 0.5, 0.8689]]}}, "notes_on_the_results": {"notes": ["The formation energy is relative to fcc Ca, fcc Pd (ferromagnetic in r²SCAN, unlike the real metal; the moments lower that metal by about 10 meV per Pd atom), hcp Zn and diamond Ge.", "No lower state came from starting with parallel spins."]}, "run_times": {"relaxation_and_ground_state": ["The learned potential PET-MAD, first guess at the structure, which DFT may not use (10 atoms): 13 s on 4 vCPUs (Intel Xeon).", "r²SCAN single point, 5 runs (10 atoms): from 14 s (192 k-points, light settings) to 35 s (486 k-points) on 4 vCPUs (AMD EPYC), summing to 1.9 min.", "r²SCAN relaxation (10 atoms, 196 k-points, 5 steps): 31 s on 4 vCPUs (AMD EPYC).", "r²SCAN single point with band energies (10 atoms, 256 k-points, bands at 126 k-points): 17 s on 16 vCPUs (AMD EPYC).", "Together these used 15 vCPU-minutes."]}}